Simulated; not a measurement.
{"formula": "YSc3C2Se2", "space_group": "P3m1", "property": "band gap", "method": {"name": "HSE06, without phonons or spin–orbit coupling, but for the values that name the coupling", "program": "dft", "known_error": "In our tests on 27 semiconductors to which it gave under 1 eV, HSE06 missed the measured gap by 0.2 eV on average."}, "notes": ["The change that spin–orbit coupling makes to the gap is from HSE06 made self-consistent with it.", "The gap with the coupling is the one to compare with measurement.", "In our tests on 16 gaps under 4 eV, HSE06 with the coupling was 0.2 eV narrower than measured on average, and it can be 1 eV narrower in an ionic crystal."], "caution": "The crystal's structure or ground state is in some doubt; see the notes after the results.", "structure": {"cell": {"a": 3.576, "c": 12.533}, "sites": [["Y", "1a", 0, 0, 0], ["Sc", "1a", 0, 0, 0.3099], ["Sc", "1b", "1/3", "2/3", 0.5009], ["Sc", "1b", "1/3", "2/3", 0.7957], ["C", "1c", "2/3", "1/3", 0.4058], ["C", "1c", "2/3", "1/3", 0.8923], ["Se", "1a", 0, 0, 0.6487], ["Se", "1b", "1/3", "2/3", 0.1636]], "relaxed_in": "r²SCAN", "starting_structure": "a calculated one from the Open Quantum Materials Database"}, "values": {"band_gap_eV": 0.19, "gap_type": "indirect", "valence_top_at": "Γ", "conduction_bottom_at": "M", "least_direct_gap_eV": 1.23, "least_direct_gap_at": "M", "band_gap_with_spin_orbit_eV": 0.08, "least_direct_gap_with_spin_orbit_eV": 1.23}, "ground_state": {"method": "r²SCAN", "program": "dft", "energy_above_hull_meV_per_atom": 28, "band_gap_eV": 0.0, "magnetic_order": "none"}, "notes_on_the_results": {"notes": ["The remaining notes are on the crystal's structure and ground state.", "The ground state's bands, in r²SCAN, touch or overlap only slightly, and that functional can close a real gap."]}, "run_times": {"this_property": ["HSE06 single point with band energies (8 atoms, 144 k-points, bands at 1 k-point): 26 s on 16 vCPUs (AMD EPYC).", "r²SCAN+SOC single point with band energies (8 atoms, 225 k-points, with a search for the band edges over many further k-points): 14 s on 16 vCPUs (AMD EPYC).", "HSE06+SOC single point (8 atoms, 144 k-points): 2.7 min on 16 vCPUs (AMD EPYC).", "Together these used 54 vCPU-minutes."]}}